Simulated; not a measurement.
{"formula": "Ca2Pt2In3Ga", "space_group": "Cm", "property": "relaxed structure and formation energy", "method": {"name": "r²SCAN", "program": "our DFT code", "known_error": "On alloys and other crystals with few anions or none in our tests, it missed measured formation enthalpies by 0.05 eV per atom and volumes by 1.5% on average. Its competing phases and elements may have used one too. Put on one zero, their energies agreed within 0.13 meV per atom in nine of ten, but about one magnetic run in fifty ended in another state."}, "notes": ["A learned potential took the relaxation's first steps, and DFT finished it. No distortion of lower symmetry was looked for, except any that an order of spins or orbitals brings, so the crystal may be unstable against one.", "The values with spin–orbit coupling rest on a further run, with no atom moved. All the others leave it out. In our tests on six compounds, our DFT code and VASP differed by 0.01 eV per atom on average in the coupling's effect on the formation energy.", "The hull is built from a list of measured and predicted phases of these elements, in the same method. Most of those were relaxed by a learned potential and then loosely by DFT, which in a few left the potential's cell as it was.", "In our tests the cohesive energies of 22 transition metals missed by 0.4 eV per atom on average, and a compound carries its elements' errors in proportion.", "The states at the Fermi level are averaged over about 0.1 eV.", "A label such as Ca1 counts that element's sites, in the structure's order.", "The formation energy is relative to fcc Ca, fcc Pt, tetragonal In and α-Ga.", "Our list of phases has no other structure of this formula, so none was compared."], "structure": {"cell": {"a": 10.43, "b": 4.381, "c": 7.62, "beta": 90.83}, "sites": [["Ca", "2a", 0, 0, 0], ["Ca", "2a", 0.1386, 0, 0.5227], ["Pt", "2a", 0.2782, 0, 0.9879], ["Pt", "2a", 0.8486, 0, 0.5134], ["In", "2a", 0.4207, 0, 0.3027], ["In", "2a", 0.4337, 0, 0.7025], ["In", "2a", 0.71, 0, 0.1993], ["Ga", "2a", 0.7223, 0, 0.8091]], "relaxed_in": "r²SCAN", "before_relaxation": {"source": "a calculated one from the Open Quantum Materials Database", "space_group": "Cm", "cell": {"a": 10.473, "b": 4.397, "c": 7.731, "beta": 90.83}, "sites": [["Ca", "2a", 0, 0, 0], ["Ca", "2a", 0.1377, 0, 0.5227], ["Pt", "2a", 0.2804, 0, 0.9887], ["Pt", "2a", 0.8476, 0, 0.5152], ["In", "2a", 0.4222, 0, 0.3047], ["In", "2a", 0.4356, 0, 0.7053], ["In", "2a", 0.7109, 0, 0.2017], ["Ga", "2a", 0.7216, 0, 0.8101]]}}, "values": {"formation_energy_eV_per_atom": -0.821, "energy_above_hull_meV_per_atom": 10, "cohesive_energy_eV_per_atom": 4.02, "band_gap_eV": 0.0, "states_at_fermi_level_per_eV_per_atom": 0.39, "unenhanced_sommerfeld_coefficient_mJ_per_K2_per_mol_of_atoms": 0.93, "density_g_per_cm3": 8.44, "volume_Å3_per_atom": 21.76, "magnetic_order": "none", "formation_energy_with_spin_orbit_eV_per_atom": -0.809, "band_gap_with_spin_orbit_eV": 0.0, "states_at_fermi_level_with_spin_orbit_per_eV_per_atom": 0.39, "dimensions_of_bonding": 3, "is_polar": true, "nearest_neighbours_Å": {"Pt–Ga": 2.63, "Pt–In": 2.73, "Ca–Pt": 2.9}, "neighbours": {"Ca1": "3 Pt (1 at 2.90 and 2 at 3.19 Å), 7 In at 3.22 to 3.44 Å and 3 Ga (1 at 3.22 and 2 at 3.52 Å)", "Ca2": "3 Pt (1 at 3.02 and 2 at 3.10 Å), 2 Ga at 3.20 Å and 8 In at 3.35 to 3.56 Å", "Pt1": "2 Ga at 2.64 Å, 4 In (1 at 2.73, 1 at 2.80 and 2 at 2.82 Å) and 3 Ca (1 at 2.90 and 2 at 3.19 Å)", "Pt2": "1 Ga at 2.63 Å, 5 In (2 at 2.76, 1 at 2.78 and 2 at 2.82 Å) and 3 Ca (1 at 3.02 and 2 at 3.10 Å)", "In1": "3 Pt (1 at 2.80 and 2 at 2.82 Å), 4 In (1 at 3.05, 1 at 3.13 and 2 at 3.19 Å) and 5 Ca (2 at 3.30, 1 at 3.41 and 2 at 3.56 Å)", "In2": "3 Pt (1 at 2.73 and 2 at 2.76 Å), 1 In at 3.05 Å, 3 Ga (1 at 3.11 and 2 at 3.22 Å) and 5 Ca (2 at 3.22, 1 at 3.35 and 2 at 3.37 Å)", "In3": "3 Pt (1 at 2.78 and 2 at 2.82 Å), 1 Ga at 2.98 Å, 3 In (1 at 3.13 and 2 at 3.19 Å) and 5 Ca (2 at 3.39, 1 at 3.40 and 2 at 3.44 Å)", "Ga": "3 Pt (1 at 2.63 and 2 at 2.64 Å), 4 In (1 at 2.98, 1 at 3.11 and 2 at 3.22 Å) and 5 Ca (2 at 3.20, 1 at 3.22 and 2 at 3.52 Å)"}, "shortest_distances_of_other_pairs_Å": {"Ca–Ca": 3.93}, "lowest_mixture_of_other_formulas": [{"formula": "CaPtIn2", "space_group": "Cmcm", "share_of_atoms": 0.5, "formation_energy_eV_per_atom": -0.824, "structure_is_from": "the Materials Project"}, {"formula": "CaPtInGa", "space_group": "C2/m", "share_of_atoms": 0.5, "formation_energy_eV_per_atom": -0.839, "structure_is_from": "OQMD"}], "energy_above_that_mixture_meV_per_atom": 10}, "notes_on_the_results": {"notes": ["No moments survive from a start with parallel spins."]}, "run_times": {"relaxation_and_ground_state": ["The learned potential PET-MAD, first guess at the structure, which DFT may not use (8 atoms): 14 s on 4 vCPUs (Intel Xeon).", "Our DFT code, r²SCAN single point, 3 runs (8 atoms): from 20 s (200 k-points, light settings) to 32 s (200 k-points, spin-polarised, light settings) on 4 vCPUs (AMD EPYC), summing to 74 s.", "Our DFT code, r²SCAN single point (8 atoms, 540 k-points): 17 s on 16 vCPUs (AMD EPYC).", "Our DFT code, r²SCAN relaxation, 2 runs (8 atoms): 17 s (240 k-points, 5 steps) and 25 s (540 k-points, 4 steps) on 16 vCPUs (AMD EPYC).", "Our DFT code, r²SCAN single point with band energies (8 atoms, 288 k-points, bands at 377 k-points): 18 s on 16 vCPUs (AMD EPYC).", "Our DFT code, r²SCAN single point with density of states (8 atoms, 108 k-points, 864-point k-mesh for the density of states): 14 s on 16 vCPUs (AMD EPYC).", "Our DFT code, r²SCAN+SOC single point with density of states (8 atoms, 108 k-points, 864-point k-mesh for the density of states): 61 s on 16 vCPUs (AMD EPYC).", "Together these used 46 vCPU-minutes."]}}